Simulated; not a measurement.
{"formula": "C5H11CuNO7S", "space_group": "P2_1", "property": "magnetic ground state among collinear orders", "method": {"name": "r²SCAN+rVV10", "program": "dft", "known_error": "On insulators without a U in our tests, it told rightly whether a magnet has a net moment or is an antiferromagnet in 124 of 135, missed measured ordered moments by 0.4 μB on average, and gave an order to 9 of 22 that really have none. Its competing phases and elements may have used one too. Put on one zero, their energies agreed within 0.13 meV per atom in nine of ten, but about one magnetic run in fifty ended in another state."}, "notes": ["The moments are spins alone, and a site's is that within a sphere whose radius is about 0.4 of its atom's shortest bond.", "A label such as O2 counts that element's sites, in the structure's order.", "r²SCAN binds monovalent Cu in oxides too weakly against divalent Cu and the metal, by about 0.1 eV for each Cu atom in our test against measurement. So it makes Cu₂O unstable against CuO and Cu, though the real one is stable.", "Without a U, the gap in r²SCAN+rVV10 of a compound with moments on an open d shell can be several times too narrow."], "caution": "Some of these results are doubtful; see the notes after them.", "values": {"magnetic_order": "antiferromagnetic", "kind_of_order_is_decided_in_this_method": true, "net_moment_μB_per_formula_unit": 0.0, "site_moments_μB": {"N": [0.04, -0.04], "Cu": [0.69, -0.69], "O2": [0.04, -0.04], "O4": [0.06, -0.06]}, "list_of_orders": [{"order": "the ground state's order (spins opposed in all of the Cu–Cu pairs at 5.05 Å, all at 5.29 Å and all at 9.06 Å)", "energy_meV_per_magnetic_atom": -2.3}, {"order": "spins opposed in all of the Cu–Cu pairs at 5.05 Å, all at 5.29 Å and none at 9.06 Å", "energy_meV_per_magnetic_atom": -2.2}, {"order": "spins opposed in all of the Cu–Cu pairs at 5.05 Å, half at 5.29 Å and half at 9.06 Å", "energy_meV_per_magnetic_atom": -1.6}, {"order": "spins opposed in none of the Cu–Cu pairs at 5.05 Å, all at 5.29 Å and all at 9.06 Å", "energy_meV_per_magnetic_atom": -1.4}, {"order": "parallel spins", "energy_meV_per_magnetic_atom": 0}]}, "structure": {"cell": {"a": 5.051, "b": 9.686, "c": 9.773, "beta": 103.14}, "sites": [["N", "2a", 0.1673, -0.0002, 0.2549], ["H", "2a", 0.0512, 0.9467, 0.0423], ["H", "2a", 0.3336, 0.6543, 0.2695], ["H", "2a", 0.2033, 0.3439, 0.2119], ["H", "2a", 0.1851, 0.105, 0.7632], ["H", "2a", 0.3359, 0.9458, 0.2434], ["H", "2a", 0.1944, 0.6393, 0.3974], ["H", "2a", 0.3531, 0.9603, 0.6299], ["H", "2a", 0.3925, 0.2254, 0.1322], ["H", "2a", 0.4159, 0.0199, 0.8637], ["H", "2a", 0.4664, 0.1338, 0.3644], ["H", "2a", 0.4718, 0.3739, 0.463], ["Cu", "2a", 0.0132, 0.891, 0.3932], ["C", "2a", 0.0331, 0.5029, 0.8806], ["C", "2a", 0.0916, 0.1887, 0.4141], ["C", "2a", 0.2217, 0.2361, 0.1826], ["C", "2a", 0.2529, 0.1391, 0.3087], ["C", "2a", 0.3034, 0.4398, 0.8712], ["O", "2a", 0.0946, 0.6168, 0.5599], ["O", "2a", 0.1692, 0.3045, 0.4721], ["O", "2a", 0.1678, 0.6741, 0.3014], ["O", "2a", 0.3163, 0.3812, 0.7555], ["O", "2a", 0.3534, 0.9189, 0.5367], ["O", "2a", 0.3589, 0.0582, 0.7683], ["O", "2a", 0.5, 0.4494, 0.9728], ["S", "2a", 0.0949, 0.6836, 0.9341]], "relaxed_in": "r²SCAN+rVV10", "starting_structure": "a measured one from the Crystallography Open Database"}, "ground_state": {"method": "r²SCAN+rVV10", "program": "dft", "energy_above_hull_meV_per_atom": 146}, "notes_on_the_results": {"notes": ["By their coarse meshes of k-points, the list's energies can be several meV off.", "Spins are opposed in all of the Cu–Cu pairs at 5.05 Å and in all at 5.29 Å. The spins form alternating (120) layers, 3.5 Å apart.", "This is the lowest state found from 11 collinear starts. The list's distances and energies, per Cu, are from rougher runs with fewer k-points, on the structure relaxed from parallel spins. With the two compared states relaxed and with the full k-points, this state lies 2.3 meV per Cu below parallel spins. The list leaves out further states, from −1.4 up."]}}